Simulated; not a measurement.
{"property": "hyperfine couplings of a paramagnetic defect, as ESR and ENDOR would see them", "host": "wurtzite GaN", "formula": "GaN", "defect": "F on a site of N next to a vacancy of Ga", "symbol": "F_N–v_Ga", "charge": 0, "spin_S": "1/2", "method": "Every coupling is calculated by DFT, and not measured, in the plane-wave PAW program VASP 6.6.1 (a patched build), with the tensors as in Szász, Hornos, Marsman and Gali (Phys. Rev. B 88, 075202). Each is under its method's name: the screened hybrid HSE06; DD-PBE0, an unscreened hybrid with a share of 1/ε∞ = 0.184 of exact exchange (with ε∞ from r²SCAN in our DFT code); the meta-GGA r²SCAN; or the GGA PBEsol. With less exact exchange a trapped carrier tends to spread further. The cell has 156 sites, on r²SCAN's lattice from our DFT code, with the Γ point alone, a cutoff of 405 eV and the PAW files F, Ga_d_GW and N. The starting structure and the spin came from an earlier search over sites, shapes and spins, in r²SCAN and HSE06 in our DFT code. HSE06 relaxed it at that spin, aiming at forces under 0.05 eV/Å. Each method was then made self-consistent at that one structure and spin, from HSE06's orbitals. To show the one k-point's error, which is probably smaller in the hybrids, PBEsol was also run on a 2×2×2 Monkhorst–Pack mesh. The contact term includes VASP's perturbative term for the core's polarisation at F and N, which VASP finds with a GGA's potential in every method. It leaves out the frozen core's polarisation at Ga. The calculation is scalar-relativistic, with no spin–orbit coupling, and so has no g shift and no orbital term. It has no vibrations either. Nuclear spins, moments and abundances are from EasySpin's table, after Stone (IAEA INDC(NDS)-0658 and 0650).", "lab_check": "For nuclei other than transition-metal guests' own, the method passed its check against 73 measured couplings of 45 centres: HSE06's median error in a coupling's size was 7%, with 65 within 30%. DD-PBE0's was 7%, r²SCAN's 10% and PBEsol's 19%. HSE06's median error in 16 measured quadrupole couplings' sizes was 8%, and 58 of 71 centres had the point group of their source's model. Signs weren't checked, and many of the measured values were read from abstracts or from others' tables. Another 8 measured centres have no finished calculation.", "known_error": "In tests in HSE06 on a few centres, the largest coupling of the atom with the most spin changed by up to 7% in a cell twice as large (5 centres, in SiC, AlN, Si₃N₄ and HfO₂), by up to 3% with a higher cutoff and finer grids (9 centres), and by under 1% when relaxed further (10). In the first two of those tests, weaker couplings changed by up to 11% and 6%. All of those were at the Γ point. For five more centres in smaller cells of InGaZnO₄, In₂O₃ and ZnO, three of them at a mean-value point, the higher cutoff and finer grids changed none by over 4%. In narrower gaps the spin reaches further, and the errors are larger: for Se⁺ in Si, in PBEsol, 512 sites on a mesh changed the nearest Si's coupling by about 20%, and a weaker one by over a factor of two. Each PAW file was tested on a few small radicals or free ions, against all-electron X2C in PySCF in the same functional, with the coupling's operator by our own code. Each isotope below has VASP's error in a for the worst test with s-like spin, and for the worst with pure p or d spin, whose a comes from polarisation alone, where there was such a test. Those errors are percentages of the all-electron HSE06 value, and a positive one lies on the side away from zero. With p or d spin, much of r²SCAN's and PBEsol's difference from HSE06 in a is this error in the core's treatment, so b and the atoms' spins compare the functionals more fairly. The field gradients weren't tested in that way. Quadrupole couplings of B, Zn, Ga, Ge and In may be somewhat off. Searching 61 defects again, with three times the random moves, found a lower state at 7 of their 183 stable charges (4%).", "definitions": "Couplings are for H = S·A·I, with the state's whole spin S, and include the sign of the isotope's magnetic moment. The isotropic part a is the contact term. The axial part b is half of the dipolar principal value of largest size, so an axial tensor has a + 2b along its axis and a − b across it. At g = 2, 28.0 MHz splits a line by 1 mT. Vzz is the electric field gradient's principal value of largest size, and η is |Vxx − Vyy|/|Vzz|. In the methods other than HSE06, b and Vzz are from the principal values whose axes lie nearest to HSE06's. An atom's spin is the net spin, in electrons, of all the space that is nearer to it than to any other atom, so a vacancy's is shared among its neighbours. The parts by angular momentum are those within its PAW sphere, which misses much of a diffuse orbital and can take in some of a neighbour's. Places are in Å from the defect's middle. They and the axes are in the Cartesian frame of the primitive cell below. A small v is a vacancy.", "structure_in_HSE06": {"in_words": "One F lies on a 4-fold site of N, with 3 Ga at 2.06 to 2.11 Å. A 4-fold site of Ga is empty, 2.22 Å from the F.", "atoms_as_element_x_y_z_spin": ["F 0.90 -0.53 -0.37 0.00", "N -0.91 2.47 -0.32 0.03", "N -0.91 0.50 2.43 0.03", "Ga 0.70 -2.42 0.44 0.00", "Ga 2.44 0.63 0.43 0.00", "Ga 0.68 -0.38 -2.46 0.00", "N -2.71 -0.51 -0.36 0.85"]}, "spin_on_all_atoms_by_element": {"HSE06": {"F": 0.0, "Ga": -0.01, "N": 1.01}, "DD-PBE0": {"F": 0.0, "Ga": -0.01, "N": 1.01}, "r²SCAN": {"F": 0.0, "Ga": -0.02, "N": 1.02}, "PBEsol": {"F": 0.0, "Ga": 0.01, "N": 0.99}, "PBEsol on the mesh": {"F": 0.0, "Ga": 0.01, "N": 0.99}}, "isotopes": {"¹⁹F": {"I": "1/2", "γ/2π_MHz/T": 40.078, "natural_abundance_percent": 100.0, "tests_on_radicals": {"with s-like spin": {"all_electron_a_in_HSE06_MHz": 999, "VASP's_error_percent": {"HSE06": -1, "r²SCAN": 7, "PBEsol": 0}}, "with pure p spin": {"all_electron_a_in_HSE06_MHz": 153, "VASP's_error_percent": {"HSE06": 32, "r²SCAN": 205, "PBEsol": 59}}, "VASP's_error_in_b_in_HSE06_percent": 1}}, "¹⁴N": {"I": "1", "γ/2π_MHz/T": 3.078, "Q_barn": 0.02044, "natural_abundance_percent": 99.632, "tests_on_radicals": {"with s-like spin": {"all_electron_a_in_HSE06_MHz": 127, "VASP's_error_percent": {"HSE06": 2, "r²SCAN": 13, "PBEsol": 5}}, "with pure p spin": {"all_electron_a_in_HSE06_MHz": 26.2, "VASP's_error_percent": {"HSE06": 6, "r²SCAN": 67, "PBEsol": 22}}, "VASP's_error_in_b_in_HSE06_percent": 3}}, "⁶⁹Ga": {"I": "3/2", "γ/2π_MHz/T": 10.248, "Q_barn": 0.171, "natural_abundance_percent": 60.108, "tests_on_radicals": {"with s-like spin": {"all_electron_a_in_HSE06_MHz": 1783, "VASP's_error_percent": {"HSE06": -1, "r²SCAN": -3, "PBEsol": 0}}, "with pure p spin": {"all_electron_a_in_HSE06_MHz": -310, "VASP's_error_percent": {"HSE06": 22, "r²SCAN": 31, "PBEsol": 5}}, "VASP's_error_in_b_in_HSE06_percent": -2}}}, "about_the_shells": "No symmetry was imposed on the runs. The approximate point group has those of the crystal's operations that keep the nearby atoms within 0.07 Å (0.2 Å in a flexible network, if its bonds match), and the main spins and their couplings within 15%, in HSE06 or on a mesh if one was run. Spins and tensors are averaged over it, since the supercell and its k-point often have less symmetry than the defect. Where they split like nuclei by more than that, the group found is too low. A shell is the nuclei of one element that lie about as far from the defect's middle and whose principal values match within about 5% of the largest, by symmetry or by chance. Its values are their mean, and its place, neighbours and axis are those of one of them. Only the defect's own atoms, those with the most spin and the most strongly coupled are given, and none that lies nearly as close to the defect's image in the next cell. The values are for one frozen structure, whose spin can be gathered on fewer atoms than ESR finds. A real centre that hops or tunnels between like distortions shows their average, and one on another of the host's sites may differ.", "approximate_point_group": "C1", "shells": [{"nucleus": "¹⁹F", "count": 1, "role": "the defect's own", "place_Å": "0.90 -0.53 -0.37", "from_the_nearest_atom_with_the_most_spin_Å": 3.62, "neighbours": "3 Ga at 2.06 to 2.11 Å", "spin_on_each_atom": {"HSE06": 0.0, "DD-PBE0": 0.0, "r²SCAN": 0.0, "PBEsol": 0.0, "PBEsol on the mesh": 0.0}, "isotropic_a_MHz": {"HSE06": -3.95, "DD-PBE0": -4.75, "r²SCAN": -5.78, "PBEsol": -5.42, "PBEsol on the mesh": -7.23}, "core's_part_of_a_in_HSE06_MHz": -0.39, "axial_b_MHz": {"HSE06": 1.88, "DD-PBE0": 1.74, "r²SCAN": 1.52, "PBEsol": 1.05, "PBEsol on the mesh": 0.98}, "principal_values_in_HSE06_MHz": [-5.92, -5.74, -0.19], "axis_of_b_in_HSE06": "1.00 0.08 0.06"}, {"nucleus": "¹⁴N", "count": 1, "role": "the one with the most spin in HSE06", "place_Å": "-2.71 -0.51 -0.36", "neighbours": "3 Ga at 1.92 to 1.93 Å", "spin_on_each_atom": {"HSE06": 0.848, "DD-PBE0": 0.814, "r²SCAN": 0.779, "PBEsol": 0.611, "PBEsol on the mesh": 0.607}, "spin_in_its_sphere_in_HSE06": {"s": 0.024, "p": 0.539}, "isotropic_a_MHz": {"HSE06": 37.5, "DD-PBE0": 34.1, "r²SCAN": 59.3, "PBEsol": 23.3, "PBEsol on the mesh": 23.5}, "core's_part_of_a_in_HSE06_MHz": -39.2, "axial_b_MHz": {"HSE06": 38.5, "DD-PBE0": 37.3, "r²SCAN": 36.1, "PBEsol": 27.7, "PBEsol on the mesh": 27.5}, "principal_values_in_HSE06_MHz": [114, -1.03, -0.97], "axis_of_b_in_HSE06": "0.81 0.49 0.33", "quadrupole_coupling_eQVzz/h_MHz": {"HSE06": 4.19, "DD-PBE0": 3.94, "r²SCAN": 3.6, "PBEsol": 2.18, "PBEsol on the mesh": 2.12}, "η_in_HSE06": 0.05}, {"nucleus": "⁶⁹Ga", "count": 1, "place_Å": "-2.49 -2.26 0.41", "from_the_nearest_atom_with_the_most_spin_Å": 1.92, "neighbours": "4 N at 1.92 to 1.95 Å", "spin_on_each_atom": {"HSE06": -0.004, "DD-PBE0": -0.003, "r²SCAN": -0.006, "PBEsol": -0.001, "PBEsol on the mesh": -0.001}, "spin_in_its_sphere_in_HSE06": {"s": -0.006, "p": -0.011, "d": 0.01}, "isotropic_a_MHz": {"HSE06": -107, "DD-PBE0": -102, "r²SCAN": -107, "PBEsol": -80.6, "PBEsol on the mesh": -77.0}, "axial_b_MHz": {"HSE06": 1.24, "DD-PBE0": 1.14, "r²SCAN": 0.97, "PBEsol": 1.03, "PBEsol on the mesh": 0.94}, "principal_values_in_HSE06_MHz": [-108, -107, -104], "axis_of_b_in_HSE06": "0.73 -0.43 0.53", "quadrupole_coupling_eQVzz/h_MHz": {"HSE06": -10.5, "DD-PBE0": -10.5, "r²SCAN": -10.5, "PBEsol": -11.3, "PBEsol on the mesh": -11.3}, "η_in_HSE06": 0.76}, {"nucleus": "⁶⁹Ga", "count": 1, "place_Å": "-2.49 -0.38 -2.27", "from_the_nearest_atom_with_the_most_spin_Å": 1.93, "neighbours": "4 N at 1.93 to 1.95 Å", "spin_on_each_atom": {"HSE06": -0.002, "DD-PBE0": -0.001, "r²SCAN": -0.003, "PBEsol": 0.001, "PBEsol on the mesh": 0.001}, "spin_in_its_sphere_in_HSE06": {"s": -0.005, "p": -0.01, "d": 0.01}, "isotropic_a_MHz": {"HSE06": -97.8, "DD-PBE0": -93.1, "r²SCAN": -99.1, "PBEsol": -74.0, "PBEsol on the mesh": -72.5}, "axial_b_MHz": {"HSE06": 3.74, "DD-PBE0": 3.68, "r²SCAN": 3.47, "PBEsol": 3.36, "PBEsol on the mesh": 3.34}, "principal_values_in_HSE06_MHz": [-103, -99.7, -90.3], "axis_of_b_in_HSE06": "0.70 0.41 -0.59", "quadrupole_coupling_eQVzz/h_MHz": {"HSE06": 8.47, "DD-PBE0": 8.14, "r²SCAN": 7.57, "PBEsol": 6.77, "PBEsol on the mesh": 6.74}, "η_in_HSE06": 0.62}, {"nucleus": "⁶⁹Ga", "count": 1, "place_Å": "-4.11 0.57 0.40", "from_the_nearest_atom_with_the_most_spin_Å": 1.92, "neighbours": "4 N at 1.92 to 1.96 Å", "spin_on_each_atom": {"HSE06": -0.005, "DD-PBE0": -0.005, "r²SCAN": -0.007, "PBEsol": -0.003, "PBEsol on the mesh": -0.003}, "spin_in_its_sphere_in_HSE06": {"s": -0.006, "p": -0.012, "d": 0.009}, "isotropic_a_MHz": {"HSE06": -99.7, "DD-PBE0": -94.7, "r²SCAN": -98.7, "PBEsol": -75.3, "PBEsol on the mesh": -74.1}, "axial_b_MHz": {"HSE06": 0.95, "DD-PBE0": 0.88, "r²SCAN": 1.14, "PBEsol": 1.35, "PBEsol on the mesh": 1.22}, "principal_values_in_HSE06_MHz": [-101, -100, -97.8], "axis_of_b_in_HSE06": "0.50 0.71 0.49", "quadrupole_coupling_eQVzz/h_MHz": {"HSE06": 14.1, "DD-PBE0": 14.0, "r²SCAN": 13.6, "PBEsol": 13.1, "PBEsol on the mesh": 13.0}, "η_in_HSE06": 0.2}, {"nucleus": "⁶⁹Ga", "count": 1, "caution": "Some of these results are doubtful; see the notes after them.", "place_Å": "-7.27 0.53 0.37", "from_the_nearest_atom_with_the_most_spin_Å": 4.74, "neighbours": "4 N at 1.94 to 1.95 Å", "spin_on_each_atom": {"HSE06": 0.003, "DD-PBE0": 0.003, "r²SCAN": 0.003, "PBEsol": 0.003, "PBEsol on the mesh": 0.003}, "spin_in_its_sphere_in_HSE06": {"p": 0.002, "d": 0.001}, "isotropic_a_MHz": {"HSE06": 6.35, "DD-PBE0": 6.48, "r²SCAN": 6.13, "PBEsol": 7.37, "PBEsol on the mesh": 2.83}, "axial_b_MHz": {"HSE06": 1.72, "DD-PBE0": 1.79, "r²SCAN": 1.8, "PBEsol": 1.66, "PBEsol on the mesh": 1.92}, "principal_values_in_HSE06_MHz": [9.8, 4.68, 4.58], "axis_of_b_in_HSE06": "0.78 -0.52 -0.34", "quadrupole_coupling_eQVzz/h_MHz": {"HSE06": 1.41, "DD-PBE0": 1.41, "r²SCAN": 1.53, "PBEsol": 1.75, "PBEsol on the mesh": 1.81}, "η_in_HSE06": 0.41, "notes_on_the_results": {"caution": ["Between the one k-point and the mesh, PBEsol differs by over a third in this shell's largest hyperfine coupling, so every method is rough there."]}}, {"nucleus": "¹⁴N", "count": 1, "place_Å": "-4.09 -3.15 -0.27", "from_the_nearest_atom_with_the_most_spin_Å": 2.98, "neighbours": "4 Ga at 1.95 to 1.96 Å", "spin_on_each_atom": {"HSE06": 0.037, "DD-PBE0": 0.039, "r²SCAN": 0.041, "PBEsol": 0.042, "PBEsol on the mesh": 0.039}, "spin_in_its_sphere_in_HSE06": {"s": 0.002, "p": 0.027}, "isotropic_a_MHz": {"HSE06": 4.68, "DD-PBE0": 4.32, "r²SCAN": 5.09, "PBEsol": 3.3, "PBEsol on the mesh": 3.72}, "core's_part_of_a_in_HSE06_MHz": -2.03, "axial_b_MHz": {"HSE06": 2.15, "DD-PBE0": 2.25, "r²SCAN": 2.34, "PBEsol": 2.25, "PBEsol on the mesh": 2.09}, "principal_values_in_HSE06_MHz": [8.98, 2.54, 2.53], "axis_of_b_in_HSE06": "0.57 0.82 0.05", "quadrupole_coupling_eQVzz/h_MHz": {"HSE06": 0.1, "DD-PBE0": 0.11, "r²SCAN": 0.1, "PBEsol": 0.09, "PBEsol on the mesh": 0.08}, "η_in_HSE06": 0.58}, {"nucleus": "¹⁴N", "count": 1, "place_Å": "-5.69 -0.39 -0.27", "from_the_nearest_atom_with_the_most_spin_Å": 2.98, "neighbours": "4 Ga at 1.94 to 1.96 Å", "spin_on_each_atom": {"HSE06": 0.033, "DD-PBE0": 0.035, "r²SCAN": 0.035, "PBEsol": 0.035, "PBEsol on the mesh": 0.036}, "spin_in_its_sphere_in_HSE06": {"s": 0.002, "p": 0.024}, "isotropic_a_MHz": {"HSE06": 4.54, "DD-PBE0": 4.21, "r²SCAN": 4.78, "PBEsol": 3.22, "PBEsol on the mesh": 3.44}, "core's_part_of_a_in_HSE06_MHz": -1.8, "axial_b_MHz": {"HSE06": 1.93, "DD-PBE0": 2.0, "r²SCAN": 2.04, "PBEsol": 1.89, "PBEsol on the mesh": 1.93}, "principal_values_in_HSE06_MHz": [8.4, 2.62, 2.61], "axis_of_b_in_HSE06": "0.99 0.11 0.05", "quadrupole_coupling_eQVzz/h_MHz": {"HSE06": 0.07, "DD-PBE0": 0.07, "r²SCAN": 0.07, "PBEsol": 0.1, "PBEsol on the mesh": 0.08}}], "agreement_between_methods": {"about": "Each is against HSE06. The overlap is 1 − Σ|s − s′|/Σ(|s| + |s′|) over all atoms, and is 1 where their spins are the same. The counts and the mean are over the shells above that have a principal value of 5 MHz or more in HSE06, and the mean is of the changes' sizes, in the principal value whose axis lies nearest to that of HSE06's largest.", "DD-PBE0": {"overlap_of_the_atoms'_spins": 0.97, "shells_with_the_same_sign_of_a": "8 of 8", "same_strongest_shell": true, "mean_change_in_the_largest_principal_value_percent": 5}, "r²SCAN": {"overlap_of_the_atoms'_spins": 0.93, "shells_with_the_same_sign_of_a": "8 of 8", "same_strongest_shell": true, "mean_change_in_the_largest_principal_value_percent": 7}, "PBEsol": {"overlap_of_the_atoms'_spins": 0.77, "shells_with_the_same_sign_of_a": "8 of 8", "same_strongest_shell": false, "mean_change_in_the_largest_principal_value_percent": 20}}, "host_crystal": {"space_group": "P6_3mc", "primitive_cell_Å": ["3.1839 0.0000 0.0000", "-1.5920 2.7574 0.0000", "0.0000 0.0000 5.1846"], "supercell_matrix": [[3, -1, 1], [-2, -3, 2], [1, -2, -2]], "nearest_image_Å": 12.6}, "run_times": ["a rough start in PBEsol or PBEsol+U, an HSE06 relaxation, and the couplings in HSE06 and then in the three other methods, and in PBEsol on a mesh, in VASP (155 atoms): 6,551 s on 32 vCPUs (AMD EPYC)."]}